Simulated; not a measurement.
{"formula": "Sr2Re6S11", "space_group": "R-3c", "property": "lattice thermal conductivity", "of": {"temperature_K": 300}, "method": {"name": "the phonons' Boltzmann equation with three-phonon, four-phonon and isotope scattering, and wave-like tunnelling between branches, on forces from r²SCAN", "program": "The DFT code, phono3py 4.13 and FourPhonon 1.3, with our own scripts for the force constants", "known_error": "In our test of r²SCAN near 300 K on 44 crystals that are bonded in three dimensions, it lay typically 13% above single crystals' measured values and 50% above polycrystals', and one in ten was off by a factor of 2."}, "notes": ["The crystal is taken as perfectly ordered, and any mixing of its elements on one kind of site, as in a solid solution, would usually lower the conductivity, and greatly if their masses differ widely.", "The conductivity is a mean over directions, for the perfect lattice as it is at 0 K, whether or not that survives to this temperature.", "The force constants were fitted to the forces in 38 randomly displaced supercells, with Born charges found by perturbation theory with r²SCAN.", "The strongest bonds set the cubic forces' share, which says little of a loosely held atom.", "The carriers' medians are weighted by the heat that each mode carries, and that of the free path needn't be the product of the other two. These medians follow whichever modes still carry the heat, so more scattering can raise them.", "Branches are counted from the lowest at each wavevector.", "The phonons' mesh has 225 wavevectors, and a listed mode's share of the heat is that of all its equivalent wavevectors together. The modes nearest Γ also stand for the longer waves that the mesh misses, so their shares, and those of the lowest frequencies, depend on the mesh.", "Tunnelling between branches is in the conductivity, and is left out of the shares of the heat and of the medians.", "An element's sites are numbered in the order in which the structure lists them.", "Wavevectors q are in the reciprocal axes of the conventional cell.", "The values leave out spin–orbit coupling.", "The remaining notes are on the crystal's structure and ground state.", "The gap in r²SCAN is typically 20 to 30% too narrow, by our tests.", "With spin–orbit coupling a gap in r²SCAN is usually too narrow, so it needn't be nearer the real one than the gap without."], "caution": "The crystal's structure or ground state is in some doubt; see the notes after the results.", "structure": {"cell": {"a": 9.14, "c": 31.611}, "sites": [["Sr", "12c", 0, 0, 0.1896], ["Re", "36f", 0.0269, 0.176, 0.4659], ["S", "12c", 0, 0, 0.0925], ["S", "18e", 0.7435, 0, 0.25], ["S", "36f", 0.0062, 0.3896, 0.1969]], "relaxed_in": "r²SCAN", "starting_structure": "a calculated one from the Materials Project"}, "values": {"conductivity_W_per_m_K": 2.0, "conductivity_by_axis_W_per_m_K": {"a": 1.6, "b": 1.6, "c": 2.8}, "isotopically_pure_conductivity_W_per_m_K": 2.0, "conductivity_in_100_nm_grains_W_per_m_K": 1.3, "conductivity_by_axis_within_one_100_nm_grain_W_per_m_K": {"a": 1.0, "b": 1.0, "c": 1.7}, "frequency_below_which_heat_is_carried_in_100_nm_grains_cm-1": {"50%": 36, "90%": 158}, "percent_of_heat_by_the_lowest_three_branches_in_100_nm_grains": 68, "lattice_thermal_diffusivity_mm2_per_s": 1.1, "isochoric_heat_capacity_MJ_per_m3_K": 1.83, "heat_carriers": {"median_free_path_nm": 51, "median_speed_km_per_s": 2.0, "median_lifetime_ps": 23, "percent_of_heat_capacity_that_carries_half_the_heat": 0.46}, "frequency_below_which_heat_is_carried_cm-1": {"50%": 31, "90%": 78}, "percent_of_heat_by_frequency_cm-1": {"0 to 20": 25, "20 to 40": 46, "40 to 60": 15, "60 to 80": 4, "80 to 100": 3, "100 to 120": 0, "120 to 140": 0, "140 to 160": 1, "160 to 180": 2, "over 180": 4}, "percent_of_heat_by_branch": {"1": 27, "2": 24, "3": 27, "4": 3, "5": 2, "6": 1, "7 to 114": 15}, "modes_that_carry_the_most_heat": [{"branch": 3, "at": "q = (0, 0, 1/3)", "equivalent_wavevectors": 2, "frequency_cm-1": 16, "speed_km_per_s": 4.5, "lifetime_ps": 170, "percent_of_heat": 6.7}, {"branch": 3, "at": "q = (1/5, 0, 0)", "equivalent_wavevectors": 6, "frequency_cm-1": 29, "speed_km_per_s": 3.2, "lifetime_ps": 35, "percent_of_heat": 6.2}, {"branch": 1, "at": "q = (1/5, 0, 1/3)", "equivalent_wavevectors": 6, "frequency_cm-1": 19, "speed_km_per_s": 2.1, "lifetime_ps": 72, "percent_of_heat": 4.5}, {"branch": 1, "at": "q = (1/5, 0, 0)", "equivalent_wavevectors": 6, "frequency_cm-1": 16, "speed_km_per_s": 1.9, "lifetime_ps": 70, "percent_of_heat": 4.3}, {"branch": 3, "at": "q = (0, 1/5, 1/3)", "equivalent_wavevectors": 6, "frequency_cm-1": 35, "speed_km_per_s": 3.4, "lifetime_ps": 22, "percent_of_heat": 3.8}, {"branch": 2, "at": "q = (1/5, 0, 1/3)", "equivalent_wavevectors": 6, "frequency_cm-1": 21, "speed_km_per_s": 2.3, "lifetime_ps": 39, "percent_of_heat": 3.0}, {"branch": 3, "at": "q = (1/5, 0, 1/3)", "equivalent_wavevectors": 6, "frequency_cm-1": 31, "speed_km_per_s": 3.3, "lifetime_ps": 18, "percent_of_heat": 2.8}, {"branch": 2, "at": "q = (1/5, 0, 0)", "equivalent_wavevectors": 6, "frequency_cm-1": 19, "speed_km_per_s": 2.4, "lifetime_ps": 27, "percent_of_heat": 2.5}], "heat_capacity_weighted_anharmonic_linewidth_percent_of_frequency": 1.0, "cubic_forces_at_classical_thermal_displacements_percent_of_harmonic": 12, "four_phonon_percent_of_heat_carrying_phonons_scattering": 13, "tunnelling_percent_of_conductivity": 7}, "ground_state": {"method": "r²SCAN", "program": "dft", "energy_above_hull_meV_per_atom": 0, "magnetic_order": "none"}, "notes_on_the_results": {"notes": ["The conductivity would be 19% higher without four-phonon scattering, and 1% higher in the relaxation-time approximation.", "Our own correction for the longest sound waves, which phono3py's mesh samples poorly, gives 10% of the conductivity.", "The grains' walls are taken to scatter every phonon. The conductivity in grains includes 0.13 W/(m K) of tunnelling, which was calculated again with the walls' scattering added to the modes' widths. The values by axis within one grain include tunnelling.", "Tunnelling isn't calculated again for the mean values without four-phonon scattering and with one isotope of each element, but is held at 0.13 W/(m K).", "By the fitted force constants, the lowest optical mode at Γ is 49 cm⁻¹, with 45% of its kinetic energy on Sr, 27% on Re and 27% on S (12% on S3 and 10% on S2); and the lowest mode of the waves that double the cell, at q = (0, 1/2, 1), is 35 cm⁻¹, moving the atoms mostly perpendicular to c, with 74% of its kinetic energy on Re and 21% on S (13% on S3). Under 40 cm⁻¹ the fit can be off by tens of cm⁻¹, and can hide a weak instability. A mode can be low because its atoms are heavy, so these shares needn't show which atom is held most loosely.", "A separate calculation of its harmonic spectrum, by frozen waves, found no imaginary mode at its own wavevectors.", "The remaining notes are on the crystal's structure and ground state.", "The ground state's band edges weren't searched for again with spin–orbit coupling, so its gap with that may be too wide."]}, "run_times": {"this_property": ["Drawing of randomly displaced supercells: 2 s on 4 vCPUs (AMD EPYC).", "r²SCAN single point, 42 runs: from 25 s (152 atoms, 2 k-points) to 5.6 min (190 atoms, 2×2×2 k-mesh) on 16 vCPUs, summing to 57 min.", "r²SCAN DFPT permittivity and Born charges with their ground state (38 atoms, 25 k-points, further k-points of its own for the field's response): 2.3 min on 16 vCPUs (Intel Xeon).", "phono3py and FourPhonon, phonon Boltzmann transport with three-phonon scattering and randomly sampled four-phonon processes, after a fit of force constants to given forces (38 atoms, 225 three-phonon q-points): 5.8 min on 16 vCPUs (Intel Xeon).", "Together these used 17 vCPU-hours."]}}